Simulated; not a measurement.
{"formula": "Mg2In5Bi", "space_group": "Pbam", "property": "optical response and colour of a metal", "method": {"name": "r²SCAN", "program": "dft", "known_error": "In our tests on 21 metals, its reflectance near 633 nm missed the measured one by 4 percentage points in the median, but by 19 to 28 in copper, TiN and AuAl₂, and in an earlier test by 38 in VN."}, "notes": ["The spectrum is that of independent particles, without local fields or spin–orbit coupling. The free electrons' damping isn't calculated, but taken as 0.1 eV. The transitions between bands are smeared by 0.1 eV, and their lifetimes, which would smooth peaks and dips, are left out.", "A reflectance is a flat surface's at normal incidence, and the colour is that of its mirror reflection in daylight. They and ε are means over polarisations. The film is free-standing and has that mean ε, and the sunlight is AM1.5G. The sphere is far smaller than the wavelength, and a value for a range is a mean over photon energy.", "The lowest plasmon is taken as the first energy at which ε₁ rises through zero with an ε₂ under 2, or under 5 if that zero is sharp. The strongest peak of energy loss can lie far higher. Over 8 eV ε₁ often grazes zero, so the plasmon can be many eV wide, and another zero could have counted. Its energy hasn't been tested against measurement."], "values": {"unscreened_plasma_energy_of_free_electrons_eV": 6.21, "least_unscreened_plasma_energy_over_polarisations_eV": 5.86, "polarisation_of_plasmon_and_onset": "none, as they are those of the mean ε", "lowest_plasmon_eV": 11.39, "interband_onset_eV": null, "reflectance_percent": {"450 nm": 84, "550 nm": 84, "633 nm": 84, "650 nm": 84}, "permittivity_at_633_nm": {"ε1": -34, "ε2": 21}, "interband_ε2": {"0.5 eV": 231, "0.75 eV": 115, "1 eV": 73, "1.25 eV": 46, "1.5 eV": 32, "2 eV": 20, "3 eV": 7.4, "5 eV": 1.6}, "plasmonic_quality_−ε1/ε2_at_633_nm": 1.6, "colour_CIELAB": {"L*": 93, "a*": 0, "b*": 0, "C*": 0}, "sunlight_absorbed_by_an_opaque_piece_percent": 14, "daylight_through_a_10_nm_film_percent": 14, "width_of_hyperbolic_range_eV": 0.0, "absorption_of_a_small_sphere_in_water_um2_per_um3": {"400 to 700 nm": 5.9, "700 to 1350 nm": 1.3}, "mean_interband_ε2_from_800_to_2500_nm": 86}, "structure": {"cell": {"a": 6.785, "b": 13.246, "c": 4.525}, "sites": [["Mg", "4g", 0.2288, 0.3773, 0], ["In", "2b", 0, 0, 0.5], ["In", "4g", 0.2125, 0.1336, 0], ["In", "4h", 0.0415, 0.7515, 0.5], ["Bi", "2d", 0, 0.5, 0.5]], "relaxed_in": "r²SCAN", "starting_structure": "a calculated one from the Alexandria database"}, "ground_state": {"method": "r²SCAN", "program": "dft", "energy_above_hull_meV_per_atom": 86, "magnetic_order": "none"}, "notes_on_the_results": {"notes": ["The free electrons' plasma energy is 6.21 eV (6.5 along a, 5.9 along b and 6.3 along c). With the transitions between bands, the lowest plasmon lies at 11.39 eV, where the mean ε₁ rises through zero and ε₂, with the free electrons' part, is 0.13.", "The mean ε₂ of the transitions between bands is already over 1 at 0.3 eV, the lowest energy that is looked at, so no onset is given. A clear window, in which it stays under 1 just above the plasmon, is looked for only where the plasmon lies under 5 eV.", "At 633 nm, depending on the polarisation, it reflects 85% along a, 87% along b and 80% along c, a contrast of 7 points.", "The absorption of a small sphere of it in water has no strong, clear peak between 0.5 and 5 eV, but rises to 87 μm² per μm³ by 5 eV. The sphere's plasmon needs ε₁ near −3.5 and a small ε₂."]}, "run_times": {"this_property": ["r²SCAN single point with independent-particle optics (16 atoms, 160 k-points, 80-point k-mesh for the optics, 216 bands, k·p interpolation between the k-points): 2.0 min on 16 vCPUs (Intel Xeon)."]}}